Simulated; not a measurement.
{"formula": "Cs3NaSb2", "space_group": "C2/c", "property": "Bader charges", "method": {"name": "r²SCAN+rVV10, with Bader's analysis of the density", "program": "our DFT code", "known_error": "In our tests on over 100 crystals, our DFT code's and VASP's mean charges of an element differed by 0.01 e in the median, and by about 0.3 e at most, in perchlorates, where our DFT code's match a calculation with all the electrons."}, "notes": ["Sites are numbered by element in the order of the structure's list, and are given only where an element's atoms differ by 0.05 e or more.", "A Bader charge is not an oxidation state: in a salt it's usually smaller, and in an alloy it also counts how the atoms share the space.", "Our own script averages the atoms' charges, and gives any maximum of the density on a bond between two like atoms of a non-metal or metalloid to those atoms.", "The values leave out spin–orbit coupling.", "The remaining notes are on the crystal's structure and ground state.", "Without spin–orbit coupling, a narrow gap in r²SCAN+rVV10 of a compound of Sb, Te, Hg or Tl can be too wide as well as too narrow."], "structure": {"cell": {"a": 8.624, "b": 20.05, "c": 7.191, "beta": 125.09}, "sites": [["Cs", "4e", 0, 0.0069, 0.25], ["Cs", "8f", 0.2012, 0.1881, 0.1897], ["Na", "4e", 0, 0.5247, 0.25], ["Sb", "8f", 0.1551, 0.3834, 0.219]], "relaxed_in": "r²SCAN+rVV10", "starting_structure": "a calculated one from the Alexandria database"}, "values": {"mean_charges_e": {"Cs": 0.65, "Na": 0.78, "Sb": -1.36}, "charges_of_unlike_sites_e": {"Cs1": 0.61, "Cs2": 0.66}, "mean_basin_volumes_Å3": {"Cs": 41.9, "Na": 12.1, "Sb": 58.2}}, "ground_state": {"method": "r²SCAN+rVV10", "program": "our DFT code", "energy_above_hull_meV_per_atom": 38, "magnetic_order": "none"}, "run_times": {"this_property": ["Our DFT code, r²SCAN+rVV10 single point with Bader charges (12 atoms, 90 k-points): 15 s on 16 vCPUs (Intel Xeon)."]}}